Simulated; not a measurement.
{"material": "HfNBr on PtSe₂", "family": "stacked monolayers of unlike semiconductors", "design": {"first": "PtSe2", "second": "HfNBr"}, "what": "The band offsets of one monolayer on another. The barrier for an electron is the second sheet's conduction edge less the first's, and for a hole the first's valence edge less the second's. Where a sheet's two faces are of different elements, the one named last faces the other sheet. A polar sheet's free structure may be given either way up. No sheet's stability was tested. Structures are Cartesian, in Å.", "method": "Each free sheet is relaxed in r²SCAN+rVV10 within its structure type, after a rough relaxation in PBEsol. Its band edges against the vacuum are HSE06's, with r²SCAN's shift by spin–orbit coupling. A slightly strained common cell, relaxed in r²SCAN+rVV10, adds the dipole that joining makes. It stands for a twisted or incommensurate stack, on which the spacing and binding depend. The sheets' mixing of states and screening of each other are left out, as are excitons, and an alloy is one ordered cell. All is in VASP, without spin polarisation.", "check_against_measurements": {"summary": "No barrier for electrons was scored against a measurement in this family. Five between dichalcogenides of Mo, W or Pt were missed by 0.07 eV on average (Baranowski 2017, Li 2021, Catanzaro 2023, Zhao 2024, Zhang 2025). The one that was found for another sheet, from MoS₂ into BN, is converted from two measurements for holes that disagree (Xing 2020, Huberich 2026), and the calculation is 1.3 eV under their mean. The barrier for holes failed its check, mostly through doubtful measurements that it missed by up to 2.8 eV, as from WSe₂ into SnS₂ (Zribi 2019). It was 0.4 to 0.5 eV too small into BN from three dichalcogenides (Ulstrup 2019, Sushko 2020, Magorrian 2022), and 0.4 too large from MoSe₂ into PbI₂ (Xiao 2020). From WS₂ into GaS it is 0.97 eV, against 0.58 for stoichiometric GaS and 0.92 for a sulphur-poor film (Lu 2021). The least change below is a guess from those misses. No binding energy was checked.", "properties": {"barrier for electrons": {"bar": "unchecked", "least_change_taken_as_resolved": "0.6 eV"}}, "failed": {"barrier for holes": "an error in a change of 1.12 eV, against a bar of 0.35 and 1.07 for predicting no change, mostly through three doubtful measurements among nine"}}, "caution": "Some of these results are doubtful; see the notes after them.", "first": {"name": "PtSe2", "formula": "PtSe2", "structure_type": "octahedra, like CdI₂", "edges_against_the_facing_vacuum_eV": {"r2SCAN": {"valence": -5.928, "conduction": -4.34}, "HSE06": {"valence": -6.099, "conduction": -4.167}, "HSE06_with_spin_orbit_shift": {"valence": -5.895, "conduction": -4.154}}, "edges_in_this_cell's_zone": ["Γ", "0.49 Å⁻¹ from Γ"], "gap_eV": 1.741, "least_direct_gap_eV": 2.075, "vacuum_rise_from_far_to_facing_side_eV": 0.0, "before_relaxing": {"symbols": ["Se", "Pt", "Se"], "cell": [[3.6608, 0.0, 0.0], [-1.8304, 3.170346, 0.0], [0.0, 0.0, 16.888908]], "positions": [[-0.0, 2.113564, 7.0], [0.0, 0.0, 8.444454], [1.8304, 1.056782, 9.888908]]}, "relaxed": {"symbols": ["Se", "Pt", "Se"], "cell": [[3.688999, 0.0, 0.0], [-1.844499, 3.194767, 0.0], [0.0, 0.0, 16.65252]], "positions": [[-0.0, 2.129845, 7.0], [-0.0, 0.0, 8.32626], [1.844499, 1.064922, 9.65252]]}}, "second": {"name": "HfNBr", "formula": "HfNBr", "structure_type": "like β-ZrNCl", "edges_against_the_facing_vacuum_eV": {"r2SCAN": {"valence": -6.532, "conduction": -4.19}, "HSE06": {"valence": -6.974, "conduction": -3.95}, "HSE06_with_spin_orbit_shift": {"valence": -6.949, "conduction": -3.977}}, "edges_in_this_cell's_zone": ["0.17 Å⁻¹ from Γ", "K"], "gap_eV": 2.972, "least_direct_gap_eV": 3.448, "vacuum_rise_from_far_to_facing_side_eV": 0.0, "before_relaxing": {"symbols": ["Br", "Hf", "N", "N", "Hf", "Br"], "cell": [[3.62, 0.0, 0.0], [-1.81, 3.135012, 0.0], [0.0, 0.0, 20.620879]], "positions": [[1.81, 1.045004, 7.0], [0.0, 0.0, 9.010439], [-0.0, 2.090008, 9.460439], [0.0, 0.0, 11.160439], [-0.0, 2.090008, 11.610439], [1.81, 1.045004, 13.620879]]}, "relaxed": {"symbols": ["Br", "Hf", "N", "N", "Hf", "Br"], "cell": [[3.603052, 0.0, 0.0], [-1.801526, 3.120334, 0.0], [0.0, 0.0, 20.526347]], "positions": [[1.801526, 1.040111, 7.0], [0.0, -0.0, 8.972012], [0.0, 2.080223, 9.402258], [0.0, -0.0, 11.124088], [0.0, 2.080223, 11.554334], [1.801526, 1.040111, 13.526347]]}}, "alignment": "type I, with both carriers lowest in PtSe₂", "barriers_from_first_into_second_eV": {"electron": 0.068, "hole": 1.163}, "stack": {"principal_strains": [[-0.0116, -0.0116], [0.012, 0.012]], "spacing_A": 3.546, "rigid_binding_meV_per_A2": 13.63, "rise_of_second_sheet_by_the_dipole_eV": -0.109, "before_relaxing": {"symbols": ["Se", "Pt", "Se", "Se", "Pt", "Se", "Se", "Pt", "Se", "Se", "Pt", "Se", "Se", "Pt", "Se", "Se", "Pt", "Se", "Se", "Pt", "Se", "Br", "Hf", "N", "N", "Hf", "Br", "Br", "Hf", "N", "N", "Hf", "Br", "Br", "Hf", "N", "N", "Hf", "Br", "Br", "Hf", "N", "N", "Hf", "Br", "Br", "Hf", "N", "N", "Hf", "Br", "Br", "Hf", "N", "N", "Hf", "Br", "Br", "Hf", "N", "N", "Hf", "Br"], "cell": [[9.647147, 0.0, 0.0], [-4.823574, 8.354673, 0.0], [0.0, 0.0, 26.490867]], "positions": [[4.134491, 0.795683, 7.0], [6.201737, 1.193525, 8.32626], [4.823574, 2.784891, 9.65252], [3.445409, 4.376257, 7.0], [5.512655, 4.774099, 8.32626], [4.134492, 6.365465, 9.65252], [0.689082, 1.989208, 7.0], [2.756328, 2.38705, 8.32626], [1.378164, 3.978415, 9.65252], [2.756327, 7.956831, 7.0], [0.0, 0.0, 8.32626], [8.268984, 1.591366, 9.65252], [-0.0, 5.569782, 7.0], [2.067246, 5.967624, 8.32626], [0.689082, 7.55899, 9.65252], [6.890819, 3.182732, 7.0], [-0.689082, 3.580574, 8.32626], [-2.067245, 5.17194, 9.65252], [-3.44541, 6.763307, 7.0], [-1.378164, 7.161149, 8.32626], [2.067246, 0.397841, 9.65252], [0.31, 5.739783, 19.490867], [1.688164, 7.331149, 17.518855], [2.377246, 5.34194, 17.088609], [1.688164, 7.331149, 15.366779], [2.377246, 5.34194, 14.936533], [0.31, 5.739783, 12.96452], [3.066328, 3.352733, 19.490867], [4.444492, 4.944099, 17.518855], [5.133574, 2.954891, 17.088609], [4.444492, 4.944099, 15.366779], [5.133574, 2.954891, 14.936533], [3.066328, 3.352733, 12.96452], [5.822655, 0.965683, 19.490867], [7.200819, 2.55705, 17.518855], [7.889901, 0.567841, 17.088609], [7.200819, 2.55705, 15.366779], [7.889901, 0.567841, 14.936533], [5.822655, 0.965683, 12.96452], [6.511737, 4.546258, 19.490867], [-1.757246, 6.137624, 17.518855], [-1.068164, 4.148416, 17.088609], [-1.757246, 6.137624, 15.366779], [-1.068164, 4.148416, 14.936533], [6.511737, 4.546258, 12.96452], [-0.379082, 2.159208, 19.490867], [0.999082, 3.750574, 17.518855], [1.688164, 1.761366, 17.088609], [0.999082, 3.750574, 15.366779], [1.688164, 1.761366, 14.936533], [-0.379082, 2.159208, 12.96452], [-2.446328, 8.126832, 19.490867], [3.75541, 1.363525, 17.518855], [-0.379082, 7.72899, 17.088609], [3.75541, 1.363525, 15.366779], [-0.379082, 7.72899, 14.936533], [-2.446328, 8.126832, 12.96452], [3.755409, 6.933307, 19.490867], [0.31, 0.17, 17.518855], [5.822655, 6.535465, 17.088609], [0.31, 0.17, 15.366779], [5.822655, 6.535465, 14.936533], [3.755409, 6.933307, 12.96452]]}, "relaxed": {"symbols": ["Se", "Pt", "Se", "Se", "Pt", "Se", "Se", "Pt", "Se", "Se", "Pt", "Se", "Se", "Pt", "Se", "Se", "Pt", "Se", "Se", "Pt", "Se", "Br", "Hf", "N", "N", "Hf", "Br", "Br", "Hf", "N", "N", "Hf", "Br", "Br", "Hf", "N", "N", "Hf", "Br", "Br", "Hf", "N", "N", "Hf", "Br", "Br", "Hf", "N", "N", "Hf", "Br", "Br", "Hf", "N", "N", "Hf", "Br", "Br", "Hf", "N", "N", "Hf", "Br"], "cell": [[9.647147, 0.0, 0.0], [-4.823574, 8.354673, 0.0], [0.0, 0.0, 26.729944]], "positions": [[4.133718, 0.797673, 7.0], [6.199661, 1.193045, 8.352906], [4.825491, 2.784594, 9.708577], [3.446506, 4.377038, 7.001007], [5.515097, 4.771967, 8.351703], [4.137614, 6.360361, 9.696697], [0.690298, 1.991048, 7.00174], [2.757178, 2.389891, 8.353032], [1.376953, 3.977903, 9.708937], [2.75289, 7.956175, 7.000909], [-0.000659, -0.000217, 8.349911], [8.263248, 1.58866, 9.702877], [-0.000347, 5.568917, 7.002105], [2.066116, 5.966144, 8.353952], [0.688941, 7.559709, 9.707379], [6.891764, 3.180773, 7.0003], [-0.689269, 3.580538, 8.354478], [-2.063475, 5.174534, 9.703883], [-3.444512, 6.761711, 7.000947], [-1.376957, 7.162182, 8.352113], [2.065751, 0.402824, 9.696888], [0.310269, 5.740064, 19.72863], [1.687924, 7.331221, 17.766749], [2.378032, 5.34228, 17.347879], [1.68596, 7.331077, 15.630457], [2.376867, 5.342218, 15.21206], [0.308715, 5.739046, 13.241451], [3.065986, 3.352851, 19.729944], [4.444398, 4.943486, 17.766432], [5.133488, 2.954802, 17.347202], [4.443848, 4.943489, 15.629572], [5.133644, 2.955207, 15.209928], [3.066606, 3.352491, 13.243812], [5.822759, 0.966154, 19.729451], [7.200508, 2.556781, 17.766352], [7.889818, 0.567264, 17.347423], [7.200999, 2.55736, 15.629691], [7.88978, 0.567505, 15.212182], [5.824207, 0.968169, 13.242822], [6.511475, 4.54561, 19.729531], [-1.757011, 6.137369, 17.766728], [-1.067915, 4.147589, 17.348586], [-1.756103, 6.135521, 15.630406], [-1.067627, 4.147968, 15.21196], [6.505211, 4.542456, 13.248713], [-0.379215, 2.158877, 19.728408], [0.999236, 3.75073, 17.767039], [1.688336, 1.761953, 17.347894], [0.999734, 3.751969, 15.630567], [1.688183, 1.762145, 15.212355], [-0.372864, 2.1617, 13.249852], [-2.44633, 8.127174, 19.729422], [3.755504, 1.364135, 17.766148], [-0.380114, 7.729859, 17.34801], [3.755859, 1.364571, 15.628923], [-0.379492, 7.728956, 15.211567], [-2.443304, 8.120623, 13.258869], [3.755651, 6.932978, 19.728907], [0.310137, 0.170152, 17.766832], [5.82249, 6.535141, 17.34778], [0.310638, 0.170833, 15.631378], [5.823009, 6.535235, 15.213586], [3.751899, 6.939717, 13.258579]]}}, "notes_on_the_results": {"warnings": ["One barrier is too near zero for this method to settle the type of alignment."]}, "run_times": ["r²SCAN+rVV10 relaxation of a free sheet in VASP, on 9×9 k-points, 2 runs (3 to 6 atoms): 258 to 407 s each on 16 vCPUs (AMD EPYC, Intel Xeon).", "r²SCAN and HSE06 bands of a free sheet in VASP, on 12×12 k-points (3 atoms): 101 s on 16 vCPUs (AMD EPYC).", "r²SCAN bands of a free sheet with spin–orbit coupling in VASP, on 24×24 k-points (3 atoms): 111 s on 16 vCPUs (AMD EPYC).", "r²SCAN and HSE06 bands of a free sheet in VASP, on 18×18 k-points (6 atoms): 1,938 s on 16 vCPUs (AMD EPYC).", "r²SCAN bands of a free sheet with spin–orbit coupling in VASP, on 36×36 k-points (6 atoms): 774 s on 16 vCPUs (AMD EPYC).", "r²SCAN+rVV10 search for the stack's spacing in VASP, on 3×3 k-points (63 atoms): 1,374 s on 16 vCPUs (AMD EPYC).", "r²SCAN+rVV10 relaxation of the stack in VASP, on 3×3 k-points (63 atoms): 2,035 s on 16 vCPUs (AMD EPYC).", "r²SCAN+rVV10 energy and dipole of the stack in VASP, on 3×3 k-points (63 atoms): 837 s on 16 vCPUs (AMD EPYC).", "r²SCAN+rVV10 energy and dipole of the stack's lower sheet in VASP, on 3×3 k-points (21 atoms): 482 s on 16 vCPUs (AMD EPYC).", "r²SCAN+rVV10 energy and dipole of the stack's upper sheet in VASP, on 3×3 k-points (42 atoms): 1,896 s on 16 vCPUs (AMD EPYC)."]}